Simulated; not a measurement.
{"material": "amorphous SiO₂/largely crystalline HfO₂ with an oxide layer of 75% Dy and 25% Sr", "family": "dipole layers between amorphous silica and largely crystalline hafnia", "design": {"dopant": "Dy", "codopant": "Sr", "share": 25}, "added_cations_1e14_per_cm2": {"Dy": 5.44, "Sr": 1.81}, "method": "Learned potentials made this structure. NEP89 quenched the two films, and PET-MAD relaxed them, and then, with every mass set to 25 u, melted the middle of the stack at 5000 K, held it at 3200 K for 4.5 ps, cooled it to 1400 K in 9 ps and then to 100 K, and relaxed it. r²SCAN in our DFT code at 500 eV (PAW, Γ point, dipole correction) then relaxed it for up to 12 steps, towards 0.12 eV/Å. Atoms tagged 0 stayed where the potentials put them, and those tagged 2 moved as one body. The undoped stacks' and crystalline oxides' values were calculated beforehand in our DFT code, with the same PAW files. A threshold shift is the vacuum step of a blank, which is the same stack with a layer of HfO₂, less this stack's. The learned potential is poor for open 4f shells, so it melted Y in place of Dy, and only the DFT relaxation tells the two apart. There Dy is trivalent, with its 4f electrons held in the core, so their levels are left out of the gap.", "check_against_measurements": "This method missed its check: for six elements, differences between mean shifts were 0.32 V off, where 0.25 was allowed and predicting no change gives 0.44. That supports a large change's direction, and not its size. The other quantities are unchecked. Measured with Dy alone, in other stacks: about −0.25 V from a 1 nm cap, of which an unknown share reached the interface (Van Elshocht et al., Journal of Vacuum Science and Technology B 27, 209, 2009). Measured with Sr alone, in other stacks: the most negative of five caps of unknown dose (Kirsch et al., Applied Physics Letters, 2008), whose shifts were 0.25 to 0.6 V in size (Sivasubramani et al., VLSI Symposium 2007).", "limits": "There is no silicon channel, gate metal or fixed charge, and the layer was put at the interface by hand. The potentials have no explicit long-range electrostatics. PET-MAD's energies favour large dipoles more than r²SCAN's do, so it probably exaggerates differences between layers. The slab's free faces can set its gap. The melt's height is fixed by an assumed volume for each oxide, which the added thickness mostly repeats.", "note": "This is one small glass. Its step scatters from glass to glass by 0.6 to 1.2 V, depending on the layer, so only the mean of many is a prediction. A state's shares are as our DFT code divides it among the atoms, and another division would give other shares.", "caution": "Some of these results are doubtful; see the notes after them.", "zero_of_the_shifts": "The blank only adds HfO₂ to HfO₂, which should shift nothing, yet its vacuum step lies 0.26 ± 0.05 V from that of the stack with no layer, for an unknown cause. So the zero of these shifts is unsure by about that much, and those from the blank were mostly more negative than the measured ones.", "threshold_shift_of_all_cells_V": {"mean": -0.654, "standard_error": 0.077, "cells": 128, "mean_from_the_stack_with_no_layer": -0.39}, "r2SCAN": {"vacuum_step_hafnia_less_silica_eV": 0.164, "slab_gap_eV": 3.931, "highest_filled_state_shares": {"O": 0.95, "Si": 0.0, "Hf": 0.05, "Dy": 0.0, "Sr": 0.0}, "lowest_empty_state_shares": {"O": 0.67, "Si": 0.22, "Hf": 0.05, "Dy": 0.05, "Sr": 0.01}, "threshold_shift_V": -1.986, "largest_force_left_eV_per_angstrom": 0.103, "dopants": {"Dy": {"effective_coordination_number": 5.13, "oxygen_bond_angstrom": 2.255, "share_of_its_oxygens_on_Si": 0.48, "share_of_its_oxygens_on_Hf": 0.52}, "Sr": {"effective_coordination_number": 6.02, "oxygen_bond_angstrom": 2.558, "share_of_its_oxygens_on_Si": 0.21, "share_of_its_oxygens_on_Hf": 0.79}}, "Si_O_Si_bridges": 45, "oxygens_on_one_Si": 7, "O_O_bonds": 0}, "structure_from_the_learned_potentials": {"cell_angstrom": [10.5, 10.5, 29.0], "elements": "O O Si O O O O O O Si Si Si Si O O Si O Si O O O Si Si O O Si O O Si O O O O Si O Si Si O O Si O O O O O O O O Si O O O Si O O O O Si Si Si Si O Si Si O O O O O Si O O Hf O O Hf O Hf Hf O O O Hf Hf O O Hf O Hf O Hf O O O Hf O Hf O O O O O Hf O O O O O O O O O O O O O O O O Hf O O Hf Hf O O O Hf O O Hf Hf O O O Hf O O Hf Hf O Hf Hf Hf Dy O O Dy O O O Dy O O Sr O O Dy Dy Sr O O Dy", "tags": "1100100101001000111011101110101010011110011010010110010101100001001110102121212121212111222222121111122122221112111121111112112222112222122121221111111111111111111", "positions_angstrom": [[10.432, 1.468, 12.888], [4.328, 8.403, 9.832], [0.344, 5.976, 6.139], [9.718, 9.804, 5.328], [3.708, 4.935, 13.104], [4.152, 6.838, 7.826], [7.251, 0.693, 5.212], [0.136, 4.034, 12.559], [0.529, 8.757, 7.446], [6.896, 10.248, 11.389], [0.458, 9.596, 8.819], [3.5, 6.407, 6.399], [4.884, 4.21, 14.02], [6.832, 5.11, 6.689], [0.654, 3.058, 7.871], [5.507, 4.121, 6.558], [6.901, 10.374, 9.747], [9.469, 8.658, 11.162], [8.02, 5.562, 9.113], [6.113, 8.684, 7.832], [1.953, 1.902, 10.056], [5.168, 3.673, 9.679], [7.801, 6.216, 10.549], [4.323, 5.068, 5.942], [9.101, 7.047, 11.124], [1.92, 8.35, 11.289], [2.476, 4.206, 11.115], [5.189, 3.599, 8.066], [0.635, 2.091, 9.188], [5.562, 2.706, 5.686], [7.586, 5.22, 11.802], [8.28, 10.356, 7.415], [6.445, 0.881, 12.407], [6.818, 10.139, 8.099], [4.544, 0.043, 5.296], [2.91, 2.644, 11.105], [3.478, 5.494, 11.497], [5.727, 9.161, 11.829], [9.621, 9.249, 9.68], [5.759, 1.071, 5.849], [3.595, 9.379, 7.446], [5.591, 5.474, 14.767], [6.648, 3.386, 10.306], [9.48, 6.137, 7.069], [4.336, 2.471, 10.351], [8.721, 3.647, 7.42], [3.735, 7.748, 5.437], [1.637, 9.0, 9.816], [0.486, 8.895, 5.812], [10.015, 2.497, 10.314], [4.547, 6.842, 12.009], [1.92, 6.02, 6.617], [4.563, 8.34, 8.25], [8.346, 2.8, 12.301], [1.916, 9.595, 5.368], [2.163, 6.672, 11.337], [0.292, 7.362, 5.243], [5.271, 7.857, 11.013], [7.068, 3.658, 11.837], [8.717, 0.44, 5.944], [3.476, 9.358, 5.818], [0.119, 4.393, 5.66], [10.071, 3.192, 6.655], [9.96, 2.69, 11.961], [9.642, 1.796, 5.942], [0.574, 0.648, 8.442], [2.536, 0.188, 14.718], [2.96, 1.92, 12.542], [5.952, 3.521, 12.992], [8.234, 5.179, 7.556], [8.332, 9.553, 11.879], [5.866, 0.78, 7.445], [6.671, 5.952, 22.261], [5.007, 9.061, 14.589], [4.922, 7.066, 21.97], [3.72, 6.993, 18.44], [6.67, 4.58, 23.733], [5.128, 4.155, 19.555], [1.424, 3.289, 23.361], [6.66, 0.296, 16.408], [3.173, 4.58, 23.732], [6.481, 0.374, 19.99], [8.422, 8.539, 23.357], [3.349, 3.36, 16.948], [1.425, 9.794, 21.774], [8.82, 8.698, 19.008], [8.646, 4.378, 19.601], [8.65, 1.291, 18.088], [3.171, 5.952, 22.259], [3.171, 9.83, 23.733], [10.172, 0.706, 22.257], [10.172, 4.582, 23.734], [3.172, 2.139, 23.788], [6.672, 7.389, 23.786], [2.341, 10.016, 16.594], [1.423, 4.544, 21.777], [5.64, 9.028, 16.495], [1.235, 8.362, 16.419], [5.015, 2.672, 17.964], [7.024, 3.193, 19.303], [4.14, 10.21, 17.497], [8.42, 4.544, 21.778], [8.422, 3.288, 23.361], [1.821, 6.686, 14.271], [10.172, 2.141, 23.785], [3.171, 7.388, 23.784], [4.922, 1.817, 21.971], [10.172, 7.392, 23.785], [8.401, 5.382, 17.902], [9.793, 6.004, 15.054], [0.928, 10.473, 17.925], [8.42, 9.794, 21.773], [7.396, 3.216, 16.004], [10.163, 0.609, 20.199], [2.134, 1.86, 16.723], [3.267, 0.762, 20.207], [8.421, 7.068, 21.97], [3.306, 5.762, 20.168], [6.747, 5.623, 20.139], [6.836, 2.044, 17.438], [3.156, 8.511, 19.569], [5.513, 8.277, 18.566], [0.129, 1.736, 17.694], [6.672, 0.703, 22.261], [0.372, 8.449, 11.994], [10.451, 3.461, 18.927], [10.171, 9.832, 23.727], [1.423, 8.539, 23.357], [4.922, 9.79, 21.776], [1.423, 1.82, 21.97], [8.432, 10.461, 19.642], [1.476, 4.831, 19.613], [4.923, 4.542, 21.775], [6.673, 2.139, 23.787], [6.672, 9.83, 23.732], [4.922, 8.536, 23.36], [1.673, 6.334, 18.218], [8.422, 1.82, 21.97], [3.172, 0.703, 22.261], [1.027, 6.429, 16.102], [1.422, 7.069, 21.969], [4.525, 10.001, 19.604], [10.171, 5.954, 22.261], [4.923, 3.288, 23.359], [4.206, 0.084, 13.158], [4.97, 5.391, 18.057], [2.964, 9.092, 12.216], [0.229, 6.109, 12.964], [3.845, 7.634, 16.495], [6.623, 7.277, 10.367], [4.213, 3.145, 15.031], [1.476, 2.068, 14.392], [10.21, 1.853, 15.777], [10.141, 5.78, 20.168], [0.783, 8.699, 19.656], [7.01, 7.504, 16.472], [4.624, 5.094, 10.306], [7.689, 5.462, 15.83], [3.989, 7.096, 14.333], [8.209, 1.332, 14.399], [2.046, 4.657, 16.173], [2.916, 3.611, 18.938], [7.367, 7.186, 18.666]]}, "structure_after_r2SCAN": {"cell_angstrom": [10.5, 10.5, 29.0], "elements": "O O Si O O O O O O Si Si Si Si O O Si O Si O O O Si Si O O Si O O Si O O O O Si O Si Si O O Si O O O O O O O O Si O O O Si O O O O Si Si Si Si O Si Si O O O O O Si O O Hf O O Hf O Hf Hf O O O Hf Hf O O Hf O Hf O Hf O O O Hf O Hf O O O O O Hf O O O O O O O O O O O O O O O O Hf O O Hf Hf O O O Hf O O Hf Hf O O O Hf O O Hf Hf O Hf Hf Hf Dy O O Dy O O O Dy O O Sr O O Dy Dy Sr O O Dy", "tags": "1100100101001000111011101110101010011110011010010110010101100001001110102121212121212111222222121111122122221112111121111112112222112222122121221111111111111111111", "positions_angstrom": [[10.384, 1.395, 12.807], [4.325, 8.46, 9.813], [0.344, 5.976, 6.139], [9.718, 9.804, 5.328], [3.594, 4.991, 12.907], [4.152, 6.838, 7.826], [7.251, 0.693, 5.212], [0.293, 3.913, 12.537], [0.529, 8.757, 7.446], [6.915, 10.331, 11.352], [0.458, 9.596, 8.819], [3.5, 6.407, 6.399], [4.798, 4.372, 13.849], [6.832, 5.11, 6.689], [0.654, 3.058, 7.871], [5.507, 4.121, 6.558], [6.928, 10.414, 9.712], [9.471, 8.71, 11.148], [8.013, 5.604, 9.093], [6.113, 8.684, 7.832], [1.991, 1.944, 9.967], [5.211, 3.72, 9.668], [7.801, 6.29, 10.516], [4.323, 5.068, 5.942], [9.128, 7.092, 11.067], [1.924, 8.418, 11.264], [2.456, 4.342, 10.836], [5.189, 3.599, 8.066], [0.636, 2.086, 9.169], [5.562, 2.706, 5.686], [7.599, 5.294, 11.761], [8.28, 10.356, 7.415], [6.483, 1.024, 12.293], [6.818, 10.139, 8.099], [4.544, 0.043, 5.296], [2.884, 2.786, 10.993], [3.473, 5.587, 11.34], [5.719, 9.279, 11.769], [9.614, 9.258, 9.65], [5.759, 1.071, 5.849], [3.595, 9.379, 7.446], [5.433, 5.703, 14.538], [6.701, 3.43, 10.256], [9.48, 6.137, 7.069], [4.358, 2.548, 10.351], [8.721, 3.647, 7.42], [3.735, 7.748, 5.437], [1.664, 9.077, 9.796], [0.486, 8.895, 5.812], [10.009, 2.488, 10.278], [4.568, 6.904, 11.916], [1.92, 6.02, 6.617], [4.563, 8.34, 8.25], [8.385, 2.923, 12.287], [1.916, 9.595, 5.368], [2.184, 6.765, 11.185], [0.292, 7.362, 5.243], [5.303, 7.954, 10.983], [7.085, 3.722, 11.795], [8.717, 0.44, 5.944], [3.476, 9.358, 5.818], [0.119, 4.393, 5.66], [10.071, 3.192, 6.655], [9.97, 2.654, 11.923], [9.642, 1.796, 5.942], [0.574, 0.648, 8.442], [2.498, 0.407, 14.509], [2.881, 2.123, 12.443], [5.9, 3.657, 12.871], [8.234, 5.179, 7.556], [8.325, 9.591, 11.855], [5.866, 0.78, 7.445], [6.584, 6.365, 21.845], [4.961, 9.291, 14.32], [4.835, 7.479, 21.554], [3.635, 7.348, 18.108], [6.583, 4.992, 23.317], [5.1, 4.524, 19.199], [1.337, 3.702, 22.945], [6.633, 0.573, 16.114], [3.086, 4.993, 23.316], [6.393, 0.781, 19.53], [8.336, 8.952, 22.941], [3.255, 3.615, 16.723], [1.338, 10.207, 21.359], [8.724, 9.055, 18.611], [8.612, 4.731, 19.212], [8.572, 1.614, 17.717], [3.084, 6.365, 21.843], [3.085, 10.242, 23.317], [10.085, 1.119, 21.841], [10.085, 4.995, 23.318], [3.086, 2.552, 23.372], [6.586, 7.802, 23.37], [2.286, 10.1, 16.303], [1.337, 4.956, 21.362], [5.585, 9.361, 16.192], [1.013, 8.57, 15.937], [4.944, 2.989, 17.72], [6.993, 3.564, 18.941], [4.138, 10.604, 17.12], [8.334, 4.957, 21.362], [8.336, 3.701, 22.945], [1.741, 6.801, 13.994], [10.085, 2.553, 23.369], [3.084, 7.801, 23.368], [4.835, 2.23, 21.555], [10.085, 7.804, 23.369], [8.356, 5.715, 17.498], [9.683, 6.147, 14.673], [0.851, 10.62, 17.568], [8.334, 10.206, 21.357], [7.28, 3.494, 15.695], [10.09, 1.027, 19.739], [2.056, 2.115, 16.532], [3.177, 1.172, 19.791], [8.335, 7.481, 21.554], [3.189, 6.199, 19.784], [6.656, 5.994, 19.732], [6.742, 2.354, 17.147], [3.008, 8.953, 19.067], [5.424, 8.582, 18.235], [0.122, 1.943, 17.519], [6.585, 1.116, 21.845], [0.382, 8.509, 11.948], [10.39, 3.802, 18.611], [10.084, 10.245, 23.311], [1.336, 8.952, 22.941], [4.835, 10.203, 21.36], [1.337, 2.233, 21.554], [8.338, 10.806, 19.257], [1.387, 5.186, 19.24], [4.836, 4.954, 21.36], [6.586, 2.552, 23.371], [6.586, 10.243, 23.316], [4.836, 8.949, 22.944], [1.58, 6.678, 17.841], [8.335, 2.232, 21.554], [3.085, 1.116, 21.846], [0.859, 6.641, 15.796], [1.335, 7.482, 21.553], [4.426, 10.42, 19.18], [10.084, 6.367, 21.846], [4.836, 3.7, 22.943], [4.144, 0.307, 12.996], [4.859, 5.721, 17.673], [2.983, 9.105, 12.219], [0.217, 6.059, 12.726], [3.608, 8.141, 16.203], [6.662, 7.388, 10.336], [4.156, 3.295, 14.852], [1.412, 2.325, 14.257], [10.17, 2.14, 15.603], [10.047, 6.194, 19.751], [0.649, 8.95, 19.326], [6.897, 7.78, 16.106], [4.691, 5.166, 10.233], [7.582, 5.706, 15.471], [3.865, 7.358, 14.095], [8.264, 1.362, 14.335], [1.968, 4.897, 15.895], [2.854, 3.965, 18.686], [7.31, 7.517, 18.267]]}, "notes_on_the_results": {"known_limit": "Where our DFT code holds a lanthanide's 4f shell in the core, it uses pslibrary's PAW files with an added f projector. That projector was set by agreement with VASP, so a repeat in VASP isn't wholly independent. "}, "run_times": ["melt and quench of 2 cells with the learned potential PET-MAD, 64 runs (163 atoms): 3,008 to 5,317 s each on 4 vCPUs (AMD EPYC, Intel Xeon).", "r²SCAN relaxation in our DFT code, 128 runs (163 atoms): 132 to 800 s each on 16 vCPUs (AMD EPYC, Intel Xeon).", "HSE06 single point in our DFT code, 4 runs (163 atoms): 485 to 1,202 s each on 16 vCPUs (AMD EPYC, Intel Xeon)."]}